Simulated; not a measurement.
{"formula": "BaMg4Ga4", "space_group": "P4_2/nmc", "property": "relaxed structure and formation energy", "method": {"name": "r²SCAN", "program": "dft", "known_error": "On alloys and other crystals with few anions or none in our tests, it missed measured formation enthalpies by 0.05 eV per atom and volumes by 1.5% on average. Its competing phases and elements may have used any of our builds. Put on one zero, their energies agreed within 0.13 meV per atom in nine of ten, but about one magnetic run in fifty ended in another state."}, "notes": ["A learned potential took the relaxation's first steps, and DFT finished it. No distortion of lower symmetry was looked for, except any that an order of spins or orbitals brings, so the crystal may be unstable against one.", "The hull is built from a list of measured and predicted phases of these elements, in the same method. Most of those were relaxed by a learned potential and then loosely by DFT, which in a few left the potential's cell as it was.", "The states at the Fermi level are averaged over about 0.1 eV.", "The formation energy is relative to bcc Ba, hcp Mg and α-Ga.", "Our list of phases has no other structure of this formula, so none was compared."], "structure": {"origin_choice": 2, "cell": {"a": 6.756, "c": 9.229}, "sites": [["Ba", "2a", 0.75, 0.25, 0.75], ["Mg", "8g", 0.25, 0.5033, 0.6231], ["Ga", "8g", 0.25, 0.0678, 0.919]], "relaxed_in": "r²SCAN", "before_relaxation": {"source": "a calculated one from the Alexandria database", "space_group": "P4_2/nmc", "origin_choice": 2, "cell": {"a": 6.805, "c": 9.292}, "sites": [["Ba", "2a", 0.75, 0.25, 0.75], ["Mg", "8g", 0.25, 0.5001, 0.6307], ["Ga", "8g", 0.25, 0.0627, 0.9281]]}}, "values": {"formation_energy_eV_per_atom": -0.275, "energy_above_hull_meV_per_atom": 40, "cohesive_energy_eV_per_atom": 2.52, "band_gap_eV": 0.0, "states_at_fermi_level_per_eV_per_atom": 0.3, "unenhanced_sommerfeld_coefficient_mJ_per_K2_per_mol_of_atoms": 0.72, "density_g_per_cm3": 4.05, "volume_Å3_per_atom": 23.41, "magnetic_order": "none", "dimensions_of_bonding": 3, "is_polar": false, "nearest_neighbours_Å": {"Ga–Ga": 2.46, "Mg–Ga": 2.75, "Ba–Ga": 3.73}, "neighbours": {"Ba": "12 Ga (4 at 3.73 and 8 at 3.92 Å) and 12 Mg (4 at 3.83 and 8 at 3.96 Å)", "Mg": "5 Ga (2 at 2.75, 1 at 2.77 and 2 at 2.83 Å), 4 Mg (2 at 3.32, 1 at 3.33 and 1 at 3.42 Å) and 3 Ba (1 at 3.83 and 2 at 3.96 Å)", "Ga": "1 Ga at 2.46 Å, 5 Mg (2 at 2.75, 1 at 2.77 and 2 at 2.83 Å) and 3 Ba (1 at 3.73 and 2 at 3.92 Å) [2 more Ga at 3.81 Å]"}, "lowest_mixture_of_other_formulas": [{"formula": "BaMg6Ga4", "space_group": "P-6m2", "share_of_atoms": 0.733, "formation_energy_eV_per_atom": -0.27, "structure_is_from": "OQMD"}, {"formula": "BaMgGa4", "space_group": "Pbam", "share_of_atoms": 0.267, "formation_energy_eV_per_atom": -0.439, "structure_is_from": "Alexandria"}], "energy_above_that_mixture_meV_per_atom": 40}, "notes_on_the_results": {"notes": ["No moments survive from a start with parallel spins."]}, "run_times": {"relaxation_and_ground_state": ["The learned potential PET-MAD, first guess at the structure, which DFT may not use (18 atoms): 10 s on 4 vCPUs (AMD EPYC).", "r²SCAN single point, 3 runs (18 atoms): from 28 s (72 k-points, light settings) to 33 s (72 k-points, spin-polarised, light settings) on 4 vCPUs (Intel Xeon), summing to 94 s.", "r²SCAN single point (18 atoms, 216 k-points): 15 s on 16 vCPUs (Intel Xeon).", "r²SCAN relaxation (18 atoms, 96 k-points, 5 steps): 9 s on 16 vCPUs (Intel Xeon).", "r²SCAN single point with band energies, 4 runs (18 atoms, 96 k-points): from 6 s (bands at 25 k-points) to 20 s (bands at 195 k-points) on 16 vCPUs, summing to 52 s.", "Together these used 27 vCPU-minutes."]}}